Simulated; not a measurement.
{"series": "The ions of MCp(NH2)3, in the gas", "what_changes": "the central atom, M", "about": "These values are gathered from the members' own records, and the series may have further members that aren't given here. A pair of members is compared in the methods that have both. The methods disagree on it if two put it in opposite orders, each by more than any stated margin, and it's otherwise too close to tell if one is within that margin. Signs are counted likewise. A percentage is null where the mean size is within the margin. Agreement between methods doesn't show that they're right.", "quantities": [{"quantity": "the vertical ionisation energy, in eV", "methods_and_checks": ["Single points in PySCF, in a triple-zeta basis with diffuse functions (quadruple zeta for CCSD(T)), on ωB97X-D3(BJ) structures, with a shared spin–orbit shift and, unless the value is vertical, zero-point energy. A member may never have been made. The check that follows covers only the members that are marked as within it. On 24 measured vertical ionisation energies of transition metals' compounds (d⁰ and d¹⁰ halides and oxides, metallocenes and two carbonyls), ωB97M-V is off by a mean of 0.22 eV (2.3%), which passes the limit of 5% that was set beforehand, as do its trends."], "members": [{"member": "TiCp(NH2)3", "ωB97M-V": 8.38, "PBE0-D3(BJ)": 8.06, "r²SCAN-D4": 7.9, "B2GP-PLYP-D3(BJ)": 8.31}, {"member": "ZrCp(NH2)3", "ωB97M-V": 8.58, "PBE0-D3(BJ)": 8.17, "r²SCAN-D4": 7.94, "B2GP-PLYP-D3(BJ)": 8.53}, {"member": "HfCp(NH2)3", "ωB97M-V": 8.6, "PBE0-D3(BJ)": 8.17, "r²SCAN-D4": 7.94, "B2GP-PLYP-D3(BJ)": 8.58}], "agreement": {"margin": 0.05, "all methods": {"on_each_member's_sign": {"agree": 3, "disagree": 0}, "on_each_pair's_order": {"agree": 0, "disagree": 0, "too_close_to_tell": 3}}, "PBE0-D3(BJ) against ωB97M-V": {"on_each_member's_sign": {"agree": 3, "disagree": 0}, "on_each_pair's_order": {"agree": 2, "disagree": 0, "too_close_to_tell": 1}, "mean_difference": -0.387, "mean_absolute_difference_as_percent_of_the_mean_size": 4.5, "mean_absolute_difference_in_changes_between_members_as_percent_of_their_mean_size": 50.0}, "r²SCAN-D4 against ωB97M-V": {"on_each_member's_sign": {"agree": 3, "disagree": 0}, "on_each_pair's_order": {"agree": 0, "disagree": 0, "too_close_to_tell": 3}, "mean_difference": -0.593, "mean_absolute_difference_as_percent_of_the_mean_size": 7.0, "mean_absolute_difference_in_changes_between_members_as_percent_of_their_mean_size": 81.8}, "B2GP-PLYP-D3(BJ) against ωB97M-V": {"on_each_member's_sign": {"agree": 3, "disagree": 0}, "on_each_pair's_order": {"agree": 2, "disagree": 0, "too_close_to_tell": 1}, "mean_difference": -0.0467, "mean_absolute_difference_as_percent_of_the_mean_size": 0.5, "mean_absolute_difference_in_changes_between_members_as_percent_of_their_mean_size": 22.7}}}, {"quantity": "the adiabatic ionisation energy, in eV", "methods_and_checks": ["Single points in PySCF, in a triple-zeta basis with diffuse functions (quadruple zeta for CCSD(T)), on ωB97X-D3(BJ) structures, with a shared spin–orbit shift and, unless the value is vertical, zero-point energy. A member may never have been made. Each ion has the lowest form that any start reached. Other isomers weren't searched for, and may lie lower. The check that follows covers only the members that are marked as within it. On 23 measured adiabatic ionisation energies of transition metals' compounds (small oxides, carbonyls, Cp compounds and three monofluorides), ωB97M-V is off by a mean of 0.22 eV (2.9%), which passes the limit of 5% that was set beforehand, as do its trends."], "members": [{"member": "TiCp(NH2)3", "note": "TiCp(NH2)3⁺ has 1 new C–N contact at a bonding distance (1.49 Å). So this value isn't comparable with an intact ion's. The methods disagree on the form of TiCp(NH2)3⁺: another is lower in PBE0-D3(BJ), r²SCAN-D4 and B2GP-PLYP-D3(BJ), by up to 0.51 eV.", "ωB97M-V": 7.62, "PBE0-D3(BJ)": 7.57, "r²SCAN-D4": 7.76, "B2GP-PLYP-D3(BJ)": 8.06}, {"member": "ZrCp(NH2)3", "ωB97M-V": 7.82, "PBE0-D3(BJ)": 7.56, "r²SCAN-D4": 7.47, "B2GP-PLYP-D3(BJ)": 7.76}, {"member": "HfCp(NH2)3", "ωB97M-V": 7.92, "PBE0-D3(BJ)": 7.63, "r²SCAN-D4": 7.54, "B2GP-PLYP-D3(BJ)": 7.85}], "agreement": {"margin": 0.05, "all methods": {"on_each_member's_sign": {"agree": 3, "disagree": 0}, "on_each_pair's_order": {"agree": 1, "disagree": 2}}, "PBE0-D3(BJ) against ωB97M-V": {"on_each_member's_sign": {"agree": 3, "disagree": 0}, "on_each_pair's_order": {"agree": 2, "disagree": 0, "too_close_to_tell": 1}, "mean_difference": -0.2, "mean_absolute_difference_as_percent_of_the_mean_size": 2.6, "mean_absolute_difference_in_changes_between_members_as_percent_of_their_mean_size": 80.0}, "r²SCAN-D4 against ωB97M-V": {"on_each_member's_sign": {"agree": 3, "disagree": 0}, "on_each_pair's_order": {"agree": 1, "disagree": 2}, "mean_difference": -0.197, "mean_absolute_difference_as_percent_of_the_mean_size": 3.7, "mean_absolute_difference_in_changes_between_members_as_percent_of_their_mean_size": 173.3}, "B2GP-PLYP-D3(BJ) against ωB97M-V": {"on_each_member's_sign": {"agree": 3, "disagree": 0}, "on_each_pair's_order": {"agree": 1, "disagree": 2}, "mean_difference": 0.103, "mean_absolute_difference_as_percent_of_the_mean_size": 2.4, "mean_absolute_difference_in_changes_between_members_as_percent_of_their_mean_size": 170.0}}}, {"quantity": "the adiabatic electron affinity, in eV", "methods_and_checks": ["Single points in PySCF, in a triple-zeta basis with diffuse functions (quadruple zeta for CCSD(T)), on ωB97X-D3(BJ) structures, with a shared spin–orbit shift and, unless the value is vertical, zero-point energy. A member may never have been made. Each ion has the lowest form that any start reached. Other isomers weren't searched for, and may lie lower. The check that follows covers only the members that are marked as within it. On 36 measured adiabatic electron affinities of transition metals' compounds (mostly oxides and carbonyls, with only two halides), ωB97M-V is off by a mean of 0.20 eV (9.8%), which passes the limit of 12% that was set beforehand, as do its trends."], "members": [{"member": "TiCp(NH2)3", "ωB97M-V": 0.45, "PBE0-D3(BJ)": 0.25, "r²SCAN-D4": 0.07, "B2GP-PLYP-D3(BJ)": 0.1}, {"member": "ZrCp(NH2)3", "note": "In ωB97M-V the anion lies above the neutral and a free electron, so it's at best metastable. ZrCp(NH2)3⁻ holds its electron so weakly that more diffuse functions might bind it markedly more.", "ωB97M-V": -0.42, "PBE0-D3(BJ)": -0.39, "r²SCAN-D4": -0.31, "B2GP-PLYP-D3(BJ)": -0.47}, {"member": "HfCp(NH2)3", "note": "In ωB97M-V the anion lies above the neutral and a free electron, so it's at best metastable.", "ωB97M-V": -0.84, "PBE0-D3(BJ)": -0.79, "r²SCAN-D4": -0.71, "B2GP-PLYP-D3(BJ)": -0.8}], "agreement": {"margin": 0.05, "all methods": {"on_each_member's_sign": {"agree": 3, "disagree": 0}, "on_each_pair's_order": {"agree": 3, "disagree": 0}}, "PBE0-D3(BJ) against ωB97M-V": {"on_each_member's_sign": {"agree": 3, "disagree": 0}, "on_each_pair's_order": {"agree": 3, "disagree": 0}, "mean_difference": -0.04, "mean_absolute_difference_as_percent_of_the_mean_size": 16.4, "mean_absolute_difference_in_changes_between_members_as_percent_of_their_mean_size": 19.4}, "r²SCAN-D4 against ωB97M-V": {"on_each_member's_sign": {"agree": 3, "disagree": 0}, "on_each_pair's_order": {"agree": 3, "disagree": 0}, "mean_difference": -0.0467, "mean_absolute_difference_as_percent_of_the_mean_size": 36.3, "mean_absolute_difference_in_changes_between_members_as_percent_of_their_mean_size": 39.5}, "B2GP-PLYP-D3(BJ) against ωB97M-V": {"on_each_member's_sign": {"agree": 3, "disagree": 0}, "on_each_pair's_order": {"agree": 3, "disagree": 0}, "mean_difference": -0.12, "mean_absolute_difference_as_percent_of_the_mean_size": 25.7, "mean_absolute_difference_in_changes_between_members_as_percent_of_their_mean_size": 30.2}}}, {"quantity": "the peak of the total cross section for ionisation by electrons, in Å²", "methods_and_checks": ["The binary-encounter-Bethe (BEB) model, on PySCF's Hartree–Fock orbitals with its threshold moved to DFT's ionisation energy, or on G₀W₀'s levels from ωB97X-D3(BJ). Both have core potentials beyond Ne. On 1 measured peak cross section of a transition metal's compound, BEB on Hartree–Fock's levels is off by 0.30 Å² (2.0%), but that is too few to judge."], "members": [{"member": "TiCp(NH2)3", "BEB on Hartree–Fock's levels": 22.0, "BEB on G₀W₀'s levels": 25.7}, {"member": "ZrCp(NH2)3", "BEB on Hartree–Fock's levels": 22.7, "BEB on G₀W₀'s levels": 26.4}, {"member": "HfCp(NH2)3", "BEB on Hartree–Fock's levels": 22.6, "BEB on G₀W₀'s levels": 26.1}], "agreement": {"BEB on G₀W₀'s levels against BEB on Hartree–Fock's levels": {"on_each_member's_sign": {"agree": 3, "disagree": 0}, "on_each_pair's_order": {"agree": 3, "disagree": 0}, "mean_difference": 3.63, "mean_absolute_difference_as_percent_of_the_mean_size": 16.2, "mean_absolute_difference_in_changes_between_members_as_percent_of_their_mean_size": 28.6}}}, {"quantity": "the mean static electronic polarisability, in Å³", "methods_and_checks": ["ωB97M-V without its VV10 term, in PySCF, with all electrons in x2c-TZVPPall and diffuse functions. The polarisability is the electronic part alone, from the dipole in small static fields. The check that follows covers only the members that are marked as within it. On 16 measured polarisabilities (of hydrides, halides, three metallocenes and OsO4), ωB97M-V is off by a mean of 0.31 Å³ (3.6%), which passes the limit of 6% that was set beforehand, as do its trends."], "members": [{"member": "TiCp(NH2)3", "ωB97M-V": 17.6}, {"member": "ZrCp(NH2)3", "ωB97M-V": 18.1}, {"member": "HfCp(NH2)3", "ωB97M-V": 17.7}]}]}